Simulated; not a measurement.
{"material": "amorphous B₀.₇Hf₀.₃O₁N₀.₄₃ on monolayer MoS₂", "family": "amorphous insulators on monolayer channels", "design": {"channel": "MoS2", "host": "B", "guest": "Hf", "share": 0.3, "nitrogen": 0.3}, "what": "one cell of amorphous B₀.₇Hf₀.₃O₁N₀.₄₃", "formula": "Hf15B35N21O51", "method": "Quenched from the melt with the learned potential PET-MAD, which also gave the vibrations, and relaxed with its cell in r²SCAN (our DFT code). The gap with vibrations is from one snapshot, so its difference from the gap at rest is noisy. A gap is at Γ. It passes over one filled level for every 20 anions, and up to as many empty ones that are spread over fewer than ten atoms. The optical permittivity is from r²SCAN in VASP.", "check_against_measurements": {"summary": "This method failed its check, against 20 barriers for holes by photoemission on MoS₂ and WS₂ of one or more layers. A change of insulator was 1.31 eV off (root mean square), where 0.5 was allowed and predicting no change gives 1.28. The values were 1.0 eV off, and the worst, one each of TiO₂ and ZnO, 2.5 eV. Three changes of channel on silica were 0.95 eV off, against 0.57. Six conduction edges by internal photoemission were from 0.4 eV too low to 1.4 eV too high. These figures are from before hydrogen was tethered to the anions in the melt. The channel's gap, which the barrier for electrons subtracts, is unchecked, as are the density, the permittivity and the bonds.", "properties": {}}, "caveats": ["By our own rule, a cell is partly crystallised if its cations' strongest Bragg peak is over half a perfect crystal's. Glassy ones have 0.15 to 0.4 of it, and some lie between.", "The hybrid's gaps of these glasses can miss those of real films by about 2 eV either way. Silica's is 9.9 eV against a measured 8.9 (Afanas'ev and Stesmans, 2000)."], "quench_ps": 13.8, "partly_crystallised": false, "density_g_cm3": 4.226, "optical_permittivity_zz": 3.055, "gap_ev": {"r2scan": 4.135, "hse06": 4.719, "dielectric_dependent_pbe0": 6.154, "dielectric_dependent_pbe0_with_vibrations": 6.525}, "cations": {"B": {"anions_around": 2.943, "median_bond_angstrom": 1.395}, "Hf": {"anions_around": 5.6, "median_bond_angstrom": 2.11}}, "largest_force_left_ev_angstrom": 0.036, "structure_from_learned_potential": {"lattice_angstrom": [[11.818, 0.0, 0.0], [0.0, 11.818, 0.0], [0.0, 0.0, 11.818]], "sites_fractional": [["B", 0.1693, 0.7537, 0.6477], ["B", 0.5575, 0.6624, 0.2619], ["O", 0.2015, 0.1837, 0.6832], ["B", 0.2996, 0.2511, 0.3851], ["N", 0.1936, 0.4491, 0.8607], ["N", 0.3283, 0.2353, 0.2694], ["N", 0.7726, 0.0901, 0.2742], ["B", 0.4164, 0.9829, 0.4978], ["Hf", 0.7971, 0.5556, 0.6565], ["N", 0.0554, 0.0574, 0.6617], ["B", 0.3233, 0.8982, 0.3117], ["N", 0.9944, 0.1334, 0.2607], ["B", 0.3801, 0.1677, 0.1837], ["N", 0.6451, 0.0764, 0.0372], ["N", 0.2487, 0.18, 0.4659], ["N", 0.9019, 0.199, 0.0834], ["B", 0.9083, 0.8344, 0.9936], ["Hf", 0.94, 0.4426, 0.3728], ["N", 0.5695, 0.3204, 0.7598], ["Hf", 0.6601, 0.0921, 0.412], ["O", 0.6317, 0.5942, 0.2107], ["O", 0.6856, 0.6019, 0.5468], ["O", 0.8567, 0.4857, 0.2388], ["O", 0.7394, 0.0894, 0.5554], ["Hf", 0.2086, 0.0389, 0.5589], ["Hf", 0.3908, 0.5188, 0.3736], ["O", 0.0375, 0.2332, 0.7866], ["O", 0.3527, 0.5365, 0.9779], ["B", 0.8851, 0.3047, 0.0226], ["O", 0.9659, 0.3668, 0.9732], ["O", 0.7729, 0.3403, 0.0339], ["B", 0.6846, 0.5901, 0.8828], ["B", 0.8464, 0.8575, 0.199], ["O", 0.3291, 0.9453, 0.421], ["O", 0.0545, 0.359, 0.5535], ["B", 0.0062, 0.1819, 0.1407], ["O", 0.5728, 0.7654, 0.5604], ["N", 0.3745, 0.9875, 0.6129], ["B", 0.5386, 0.0669, 0.1018], ["B", 0.5721, 0.7921, 0.8572], ["O", 0.587, 0.7521, 0.3295], ["O", 0.6538, 0.3332, 0.2106], ["O", 0.0223, 0.7874, 0.4305], ["B", 0.6855, 0.81, 0.3431], ["O", 0.9505, 0.9073, 0.571], ["B", 0.9125, 0.7237, 0.8149], ["O", 0.2542, 0.3709, 0.0324], ["B", 0.972, 0.4187, 0.6035], ["O", 0.765, 0.8065, 0.2627], ["O", 0.2942, 0.3691, 0.4183], ["N", 0.641, 0.8765, 0.9205], ["N", 0.9247, 0.9405, 0.2386], ["Hf", 0.1466, 0.7894, 0.9171], ["B", 0.2198, 0.0342, 0.8938], ["O", 0.2746, 0.5055, 0.223], ["B", 0.4375, 0.8763, 0.1285], ["O", 0.2223, 0.8541, 0.2794], ["O", 0.0868, 0.9775, 0.4364], ["O", 0.2203, 0.4961, 0.6192], ["B", 0.0878, 0.1582, 0.7177], ["B", 0.2, 0.1268, 0.0682], ["B", 0.7586, 0.006, 0.6319], ["O", 0.8511, 0.0151, 0.7016], ["B", 0.2029, 0.5831, 0.5425], ["N", 0.1129, 0.6664, 0.5785], ["B", 0.7298, 0.7966, 0.8904], ["B", 0.5803, 0.6513, 0.5296], ["O", 0.4923, 0.5916, 0.49], ["O", 0.0652, 0.335, 0.3011], ["O", 0.5168, 0.0156, 0.4541], ["O", 0.0084, 0.5891, 0.4195], ["N", 0.6979, 0.4999, 0.7919], ["O", 0.2584, 0.5972, 0.4479], ["O", 0.8686, 0.6904, 0.7137], ["N", 0.114, 0.2254, 0.1035], ["O", 0.8979, 0.2751, 0.3819], ["N", 0.502, 0.9579, 0.067], ["O", 0.0177, 0.8659, 0.9906], ["O", 0.4129, 0.907, 0.2403], ["O", 0.1911, 0.8599, 0.6131], ["Hf", 0.3385, 0.8652, 0.7298], ["B", 0.2725, 0.4569, 0.953], ["N", 0.1899, 0.1316, 0.9367], ["Hf", 0.1247, 0.5612, 0.755], ["Hf", 0.0959, 0.9644, 0.2566], ["Hf", 0.7262, 0.4802, 0.1366], ["O", 0.0193, 0.6823, 0.8445], ["O", 0.5097, 0.4099, 0.327], ["Hf", 0.7326, 0.1876, 0.1335], ["Hf", 0.2139, 0.3447, 0.1978], ["O", 0.844, 0.8238, 0.0889], ["O", 0.4969, 0.1413, 0.182], ["O", 0.3216, 0.144, 0.0896], ["O", 0.8715, 0.4421, 0.5421], ["O", 0.6994, 0.8746, 0.4408], ["O", 0.4122, 0.7749, 0.083], ["O", 0.4427, 0.6374, 0.2563], ["O", 0.6073, 0.2454, 0.3867], ["O", 0.1642, 0.0245, 0.1226], ["B", 0.6508, 0.8496, 0.5476], ["B", 0.045, 0.6829, 0.474], ["O", 0.6879, 0.9118, 0.6371], ["N", 0.6601, 0.7037, 0.8453], ["Hf", 0.2231, 0.316, 0.576], ["N", 0.8513, 0.7952, 0.8916], ["B", 0.4742, 0.3218, 0.7014], ["O", 0.3848, 0.3246, 0.646], ["B", 0.9537, 0.9977, 0.6487], ["B", 0.888, 0.0543, 0.2627], ["B", 0.9863, 0.2415, 0.3208], ["B", 0.6049, 0.9624, 0.9969], ["N", 0.2464, 0.9295, 0.8613], ["N", 0.2192, 0.7181, 0.7559], ["O", 0.1908, 0.6988, 0.044], ["O", 0.7069, 0.5614, 0.9898], ["O", 0.9751, 0.4795, 0.7023], ["B", 0.0215, 0.8915, 0.4829], ["Hf", 0.113, 0.2959, 0.9269], ["O", 0.4718, 0.8027, 0.8079], ["B", 0.6337, 0.4083, 0.7806], ["B", 0.5869, 0.3295, 0.3114], ["Hf", 0.3276, 0.6336, 0.1108]]}, "structure_after_r2scan": {"lattice_angstrom": [[11.72, 0.115, -0.043], [0.115, 11.738, 0.034], [-0.043, 0.034, 11.901]], "sites_fractional": [["B", 0.1676, 0.7547, 0.6457], ["B", 0.5581, 0.653, 0.2556], ["O", 0.1985, 0.1791, 0.689], ["B", 0.3109, 0.2555, 0.403], ["N", 0.195, 0.4423, 0.8482], ["N", 0.3383, 0.2389, 0.2894], ["N", 0.7708, 0.0902, 0.2679], ["B", 0.4166, 0.9786, 0.4955], ["Hf", 0.7969, 0.5577, 0.6584], ["N", 0.0527, 0.0548, 0.6606], ["B", 0.327, 0.8914, 0.3098], ["N", 0.9925, 0.1347, 0.2551], ["B", 0.3823, 0.1798, 0.1977], ["N", 0.6324, 0.0719, 0.037], ["N", 0.2483, 0.1855, 0.4761], ["N", 0.8921, 0.1963, 0.0784], ["B", 0.9079, 0.8459, 0.9888], ["Hf", 0.9447, 0.4411, 0.3753], ["N", 0.5756, 0.3186, 0.7878], ["Hf", 0.6587, 0.088, 0.4046], ["O", 0.6205, 0.5936, 0.1814], ["O", 0.6782, 0.6061, 0.555], ["O", 0.8544, 0.4813, 0.2421], ["O", 0.7411, 0.0883, 0.5455], ["Hf", 0.2061, 0.0399, 0.5595], ["Hf", 0.3929, 0.5183, 0.3804], ["O", 0.0303, 0.2271, 0.7887], ["O", 0.3553, 0.5265, 0.9726], ["B", 0.8732, 0.3005, 0.0139], ["O", 0.9527, 0.3636, 0.9644], ["O", 0.7583, 0.336, 0.0252], ["B", 0.7035, 0.5899, 0.8857], ["B", 0.8411, 0.8685, 0.1917], ["O", 0.331, 0.9417, 0.4169], ["O", 0.06, 0.3644, 0.5538], ["B", 0.9981, 0.1832, 0.136], ["O", 0.5641, 0.7731, 0.554], ["N", 0.3754, 0.9826, 0.6095], ["B", 0.5275, 0.0601, 0.1013], ["B", 0.5715, 0.7864, 0.8564], ["O", 0.6041, 0.7246, 0.3351], ["O", 0.652, 0.3334, 0.2081], ["O", 0.0232, 0.791, 0.4255], ["B", 0.6876, 0.8031, 0.3384], ["O", 0.9472, 0.9112, 0.5631], ["B", 0.9126, 0.7295, 0.8142], ["O", 0.2209, 0.3936, 0.0337], ["B", 0.9737, 0.4219, 0.6019], ["O", 0.7544, 0.8181, 0.2485], ["O", 0.322, 0.3677, 0.447], ["N", 0.6336, 0.8782, 0.9149], ["N", 0.9271, 0.9402, 0.237], ["Hf", 0.1495, 0.788, 0.9177], ["B", 0.2279, 0.0338, 0.8994], ["O", 0.2849, 0.4922, 0.226], ["B", 0.4346, 0.8671, 0.125], ["O", 0.2243, 0.8494, 0.2776], ["O", 0.0862, 0.9819, 0.4327], ["O", 0.2271, 0.5003, 0.6206], ["B", 0.0833, 0.1543, 0.719], ["B", 0.1995, 0.1368, 0.0724], ["B", 0.757, 0.0054, 0.6244], ["O", 0.8476, 0.0144, 0.6975], ["B", 0.2019, 0.5826, 0.54], ["N", 0.1122, 0.6681, 0.5755], ["B", 0.7297, 0.8014, 0.8904], ["B", 0.5721, 0.6565, 0.5326], ["O", 0.481, 0.5965, 0.5013], ["O", 0.0706, 0.3329, 0.2994], ["O", 0.5177, 0.0121, 0.4538], ["O", 0.0056, 0.5919, 0.4176], ["N", 0.7086, 0.4972, 0.7976], ["O", 0.2479, 0.5914, 0.4405], ["O", 0.8667, 0.6928, 0.7154], ["N", 0.1035, 0.2267, 0.0977], ["O", 0.9068, 0.2722, 0.388], ["N", 0.4863, 0.9546, 0.0595], ["O", 0.0209, 0.8686, 0.9913], ["O", 0.4178, 0.8938, 0.2391], ["O", 0.1894, 0.8613, 0.6108], ["Hf", 0.3394, 0.8622, 0.7277], ["B", 0.2647, 0.4589, 0.947], ["N", 0.1999, 0.1327, 0.9435], ["Hf", 0.1245, 0.5626, 0.7519], ["Hf", 0.0996, 0.965, 0.2561], ["Hf", 0.7312, 0.4787, 0.131], ["O", 0.0202, 0.6863, 0.8446], ["O", 0.5284, 0.4249, 0.3362], ["Hf", 0.7229, 0.1851, 0.1288], ["Hf", 0.2177, 0.335, 0.1931], ["O", 0.8369, 0.8469, 0.0795], ["O", 0.4909, 0.1306, 0.1873], ["O", 0.3138, 0.1955, 0.1026], ["O", 0.8717, 0.4451, 0.5404], ["O", 0.699, 0.8701, 0.4341], ["O", 0.4137, 0.7638, 0.081], ["O", 0.4418, 0.6373, 0.2605], ["O", 0.6061, 0.2435, 0.3827], ["O", 0.1869, 0.0353, 0.1365], ["B", 0.6467, 0.8518, 0.54], ["B", 0.0445, 0.6856, 0.4706], ["O", 0.6859, 0.9124, 0.6286], ["N", 0.6666, 0.7023, 0.8516], ["Hf", 0.231, 0.3168, 0.5918], ["N", 0.8525, 0.8056, 0.8879], ["B", 0.4785, 0.3145, 0.7309], ["O", 0.3873, 0.3109, 0.677], ["B", 0.9503, 0.998, 0.6442], ["B", 0.8882, 0.0551, 0.2595], ["B", 0.9914, 0.2399, 0.3206], ["B", 0.5927, 0.9611, 0.9916], ["N", 0.2501, 0.9286, 0.8616], ["N", 0.2168, 0.7196, 0.7545], ["O", 0.194, 0.6903, 0.0418], ["O", 0.7459, 0.5663, 0.9882], ["O", 0.9741, 0.4814, 0.7012], ["B", 0.0204, 0.8954, 0.4773], ["Hf", 0.1052, 0.2959, 0.9242], ["O", 0.4704, 0.7898, 0.8053], ["B", 0.6439, 0.4052, 0.7967], ["B", 0.593, 0.3341, 0.3122], ["Hf", 0.3316, 0.6204, 0.1098]]}, "run_times": ["r²SCAN and HSE06 on the channel in our DFT code, 2 runs (3 to 12 atoms): 8 to 30 s each on 16 vCPUs (AMD EPYC, Intel Xeon).", "melt, quench and vibrations of the glass with PET-MAD, 6 runs (122 atoms): 2,668 to 2,915 s each on 4 vCPUs (AMD EPYC).", "r²SCAN relaxation of the glass in our DFT code, 6 runs (122 atoms): 206 to 900 s each on 16 vCPUs (AMD EPYC).", "levels of the glass in our DFT code, once with HSE06 and twice with dielectric-dependent PBE0, 6 runs (122 atoms): 377 to 585 s each on 16 vCPUs (AMD EPYC, Intel Xeon).", "melt and quench of the film with PET-MAD, 16 runs (148 atoms): 1,436 to 3,678 s each on 4 vCPUs (AMD EPYC, Intel Xeon).", "relaxation of the sheet on the film with PET-MAD and D3, 16 runs (184 atoms): 449 to 815 s each on 4 vCPUs (AMD EPYC).", "r²SCAN+rVV10 relaxation of the stack in our DFT code, 16 runs (184 atoms): 86 to 371 s each on 16 vCPUs (AMD EPYC, Intel Xeon)."]}